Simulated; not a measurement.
{"formula": "Mg2NiIn", "space_group": "P4/mmm", "property": "relaxed structure and formation energy", "method": {"name": "r²SCAN", "program": "dft", "known_error": "On alloys and other crystals with few anions or none in our tests, it missed measured formation enthalpies by 0.05 eV per atom and volumes by 1.5% on average. Its competing phases and elements may have used any of our builds. Put on one zero, their energies agreed within 0.13 meV per atom in nine of ten, but about one magnetic run in fifty ended in another state."}, "notes": ["A learned potential took the relaxation's first steps, and DFT finished it. No distortion of lower symmetry was looked for, except any that an order of spins or orbitals brings, so the crystal may be unstable against one.", "The hull is built from a list of measured and predicted phases of these elements, in the same method. Most of those were relaxed by a learned potential and then loosely by DFT, which in a few left the potential's cell as it was.", "In our tests the cohesive energies of 22 transition metals missed by 0.4 eV per atom on average, and a compound carries its elements' errors in proportion.", "The states at the Fermi level are averaged over about 0.1 eV.", "The formation energy is relative to hcp Mg, ferromagnetic fcc Ni and tetragonal In."], "values": {"formation_energy_eV_per_atom": -0.12, "energy_above_hull_meV_per_atom": 54, "cohesive_energy_eV_per_atom": 2.74, "band_gap_eV": 0.0, "states_at_fermi_level_per_eV_per_atom": 0.36, "unenhanced_sommerfeld_coefficient_mJ_per_K2_per_mol_of_atoms": 0.85, "density_g_per_cm3": 5.14, "volume_Å3_per_atom": 17.95, "magnetic_order": "none", "dimensions_of_bonding": 3, "is_polar": false, "nearest_neighbours_Å": {"Mg–Ni": 2.64, "In–In": 3.08}, "neighbours": {"Mg": "4 Ni at 2.64 Å, 5 Mg (1 at 2.99 and 4 at 3.08 Å) and 4 In at 3.16 Å", "Ni": "8 Mg at 2.64 Å and 4 Ni at 3.08 Å", "In": "4 In at 3.08 Å and 8 Mg at 3.16 Å [cuboctahedron]"}, "shortest_distances_of_other_pairs_Å": {"Ni–In": 3.79}, "lowest_mixture_of_other_formulas": [{"formula": "MgNiIn", "space_group": "Fddd", "share_of_atoms": 0.5, "formation_energy_eV_per_atom": -0.218, "structure_is_from": "Alexandria"}, {"formula": "Mg4NiIn", "space_group": "Immm", "share_of_atoms": 0.5, "formation_energy_eV_per_atom": -0.132, "structure_is_from": "Alexandria"}], "energy_above_that_mixture_meV_per_atom": 54}, "structure": {"cell": {"a": 3.078, "c": 7.58}, "sites": [["Mg", "2g", 0, 0, 0.1969], ["Ni", "1c", 0.5, 0.5, 0], ["In", "1d", 0.5, 0.5, 0.5]], "relaxed_in": "r²SCAN", "before_relaxation": {"source": "a calculated one from the Alexandria database", "space_group": "P4/mmm", "cell": {"a": 3.146, "c": 7.46}, "sites": [["Mg", "2g", 0, 0, 0.1984], ["Ni", "1c", 0.5, 0.5, 0], ["In", "1d", 0.5, 0.5, 0.5]]}}, "notes_on_the_results": {"notes": ["Another structure of this formula, one from OQMD in space group P6_3/mmc, lies 51 meV per atom below the crystal. That structure has a formation energy of −0.171 eV per atom and 18.3 Å³ per atom, and is listed with 8 atoms in its primitive cell. On its own mesh of k-points, that structure's gap is zero in r²SCAN.", "No lower state came from starting with parallel or opposed spins."]}, "run_times": {"relaxation_and_ground_state": ["The learned potential PET-OMat, first guess at the structure, which DFT may not use (4 atoms): 7 s on 4 vCPUs (Intel Xeon).", "r²SCAN single point, 11 runs: from 3 s (4 atoms, 432 k-points, light settings) to 7 s (8 atoms, 256 k-points, spin-polarised, light settings) on 4 vCPUs (AMD EPYC), summing to 50 s.", "r²SCAN relaxation, 2 runs (4 atoms): 7 s (576 k-points, 5 steps) and 10 s (512 k-points, 12 steps) on 4 vCPUs (AMD EPYC).", "r²SCAN relaxation (4 atoms, 2,904 k-points, 6 steps): 33 s on 16 vCPUs (Intel Xeon).", "r²SCAN single point with band energies (4 atoms, 588 k-points, bands at 270 k-points): 6 s on 4 vCPUs (AMD EPYC).", "Together these used 14 vCPU-minutes."]}}